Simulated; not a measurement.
{"formula": "Ag3CrF6", "space_group": "R-3c", "property": "infrared spectrum", "method": {"name": "r²SCAN+U (U = 1 eV on Cr), from the harmonic vibrations at Γ and the Born charges, with those charges from Berry phases, and with the electronic permittivity in HSE06", "program": "dft", "known_error": "In our tests of r²SCAN on 200 measured infrared and Raman lines of 41 crystals, half of the frequencies were within 1.6% and nine in ten within 7%, soft ones worst, but no intensity was compared with a measurement; none of those tests was on a magnet."}, "notes": ["In our tests HSE06's electronic permittivity was 5% below the measured one in MnO, and 7 to 25% below PBEsol+U's in four oxides.", "By symmetry, the optical modes are 4A1g + 9Eg, seen in Raman spectra alone; 5A2u + 10Eu, seen in infrared spectra alone; and 5A1u + 5A2g, seen in neither.", "Only a few kinds of bond are examined in naming a mode's motion, so it may also stretch others.", "The lines are at their harmonic, transverse frequencies. Stability away from Γ wasn't calculated. Intensities are areas, averaged over directions and for a mole of the formula as it's written. A relative one has the largest as 100, and is null where symmetry forbids the line. Brackets give the direction of the field that is absorbed. Only the main shares of the kinetic energy are given.", "The remaining notes are on the crystal's structure and ground state.", "In our tests on five chlorides and bromides, the gap in r²SCAN with a U was up to 1.5 eV too narrow. We have tested no fluoride, whose gap may be several eV too narrow.", "r²SCAN+U can choose the wrong magnetic order, or give one to a crystal that really has none."], "caution": "The crystal's structure or ground state is in some doubt; see the notes after the results.", "values": {"infrared_active_lines": 15, "strongest_line_cm-1": 498, "its_intensity_km_per_mol": 677, "total_intensity_km_per_mol": 2326, "highest_polar_longitudinal_frequency_cm-1": 582, "lines": [{"frequency_cm-1": 32, "symmetry": "A1u", "relative_intensity": null, "raman_active": false, "kinetic_energy": "Ag 70%, F 17%"}, {"frequency_cm-1": 57, "symmetry": "A2g", "relative_intensity": null, "raman_active": false, "kinetic_energy": "F 62%, Ag 38%", "motion": "turns CrF₆ groups"}, {"frequency_cm-1": 59, "symmetry": "A1g", "relative_intensity": null, "raman_active": true, "kinetic_energy": "Ag 92%"}, {"frequency_cm-1": 60, "symmetry": "Eu (⊥ c)", "relative_intensity": 0, "raman_active": false, "kinetic_energy": "Ag 97%"}, {"frequency_cm-1": 63, "symmetry": "Eg", "relative_intensity": null, "raman_active": true, "kinetic_energy": "Ag 63%, F 37%"}, {"frequency_cm-1": 67, "symmetry": "Eu (⊥ c)", "relative_intensity": 3, "raman_active": false, "kinetic_energy": "Ag 78%"}, {"frequency_cm-1": 70, "symmetry": "A2u (∥ c)", "relative_intensity": 1, "raman_active": false, "kinetic_energy": "Ag 85%"}, {"frequency_cm-1": 71, "symmetry": "Eg", "relative_intensity": null, "raman_active": true, "kinetic_energy": "Ag 75%, F 25%"}, {"frequency_cm-1": 71, "symmetry": "A2g", "relative_intensity": null, "raman_active": false, "kinetic_energy": "Ag 98%"}, {"frequency_cm-1": 90, "symmetry": "A1g", "relative_intensity": null, "raman_active": true, "kinetic_energy": "F 92%", "motion": "turns CrF₆ groups"}, {"frequency_cm-1": 93, "symmetry": "Eg", "relative_intensity": null, "raman_active": true, "kinetic_energy": "F 58%, Ag 42%", "motion": "turns CrF₆ groups"}, {"frequency_cm-1": 97, "symmetry": "Eg", "relative_intensity": null, "raman_active": true, "kinetic_energy": "Ag 77%, F 23%"}, {"frequency_cm-1": 121, "symmetry": "Eg", "relative_intensity": null, "raman_active": true, "kinetic_energy": "F 61%, Ag 39%", "motion": "turns CrF₆ groups"}, {"frequency_cm-1": 121, "symmetry": "A1u", "relative_intensity": null, "raman_active": false, "kinetic_energy": "F 46%, Ag 29%, Cr 25%", "motion": "shifts CrF₆ groups"}, {"frequency_cm-1": 134, "symmetry": "A2g", "relative_intensity": null, "raman_active": false, "kinetic_energy": "Ag 57%, F 43%"}, {"frequency_cm-1": 134, "symmetry": "Eu (⊥ c)", "relative_intensity": 13, "raman_active": false, "kinetic_energy": "F 64%, Cr 27%", "motion": "shifts CrF₆ groups"}, {"frequency_cm-1": 137, "symmetry": "A2u (∥ c)", "relative_intensity": 16, "raman_active": false, "kinetic_energy": "Ag 44%, F 35%, Cr 22%", "motion": "shifts CrF₆ groups"}, {"frequency_cm-1": 155, "symmetry": "Eu (⊥ c)", "relative_intensity": 38, "raman_active": false, "kinetic_energy": "F 59%, Ag 31%"}, {"frequency_cm-1": 175, "symmetry": "Eu (⊥ c)", "relative_intensity": 3, "raman_active": false, "kinetic_energy": "F 88%", "motion": "bends CrF₆ groups"}, {"frequency_cm-1": 202, "symmetry": "Eu (⊥ c)", "relative_intensity": 0, "raman_active": false, "kinetic_energy": "F 90%", "motion": "bends CrF₆ groups"}, {"frequency_cm-1": 209, "symmetry": "A2u (∥ c)", "relative_intensity": 0, "raman_active": false, "kinetic_energy": "F 95%", "motion": "bends CrF₆ groups"}, {"frequency_cm-1": 209, "symmetry": "A1u", "relative_intensity": null, "raman_active": false, "kinetic_energy": "F 99%", "motion": "bends CrF₆ groups"}, {"frequency_cm-1": 240, "symmetry": "A1g", "relative_intensity": null, "raman_active": true, "kinetic_energy": "F 100%", "motion": "bends CrF₆ groups"}, {"frequency_cm-1": 243, "symmetry": "Eg", "relative_intensity": null, "raman_active": true, "kinetic_energy": "F 98%", "motion": "bends CrF₆ groups"}, {"frequency_cm-1": 244, "symmetry": "A2g", "relative_intensity": null, "raman_active": false, "kinetic_energy": "F 93%", "motion": "bends CrF₆ groups"}, {"frequency_cm-1": 251, "symmetry": "A2u (∥ c)", "relative_intensity": 2, "raman_active": false, "kinetic_energy": "F 84%, Cr 16%", "motion": "bends CrF₆ groups"}, {"frequency_cm-1": 266, "symmetry": "Eg", "relative_intensity": null, "raman_active": true, "kinetic_energy": "F 97%", "motion": "bends CrF₆ groups"}, {"frequency_cm-1": 277, "symmetry": "Eu (⊥ c)", "relative_intensity": 12, "raman_active": false, "kinetic_energy": "F 75%, Cr 24%", "motion": "bends CrF₆ groups"}, {"frequency_cm-1": 285, "symmetry": "A1u", "relative_intensity": null, "raman_active": false, "kinetic_energy": "F 81%, Cr 18%", "motion": "bends CrF₆ groups"}, {"frequency_cm-1": 311, "symmetry": "Eu (⊥ c)", "relative_intensity": 12, "raman_active": false, "kinetic_energy": "F 79%, Cr 20%", "motion": "bends CrF₆ groups"}, {"frequency_cm-1": 431, "symmetry": "Eg", "relative_intensity": null, "raman_active": true, "kinetic_energy": "F 100%", "motion": "stretches Cr–F antisymmetrically"}, {"frequency_cm-1": 449, "symmetry": "Eg", "relative_intensity": null, "raman_active": true, "kinetic_energy": "F 100%", "motion": "stretches Cr–F antisymmetrically"}, {"frequency_cm-1": 485, "symmetry": "A2u (∥ c)", "relative_intensity": 72, "raman_active": false, "kinetic_energy": "F 53%, Cr 47%", "motion": "stretches Cr–F antisymmetrically"}, {"frequency_cm-1": 498, "symmetry": "Eu (⊥ c)", "relative_intensity": 100, "raman_active": false, "kinetic_energy": "F 52%, Cr 47%", "motion": "stretches Cr–F antisymmetrically"}, {"frequency_cm-1": 502, "symmetry": "A1u", "relative_intensity": null, "raman_active": false, "kinetic_energy": "F 56%, Cr 44%", "motion": "stretches Cr–F antisymmetrically"}, {"frequency_cm-1": 512, "symmetry": "Eu (⊥ c)", "relative_intensity": 71, "raman_active": false, "kinetic_energy": "F 53%, Cr 47%", "motion": "stretches Cr–F antisymmetrically"}, {"frequency_cm-1": 512, "symmetry": "A2g", "relative_intensity": null, "raman_active": false, "kinetic_energy": "F 100%", "motion": "stretches Cr–F symmetrically"}, {"frequency_cm-1": 517, "symmetry": "A1g", "relative_intensity": null, "raman_active": true, "kinetic_energy": "F 100%", "motion": "stretches Cr–F symmetrically"}]}, "structure": {"cell": {"a": 9.554, "c": 11.011}, "sites": [["Ag", "18e", 0.3476, 0, 0.25], ["Cr", "6b", 0, 0, 0], ["F", "36f", 0.0312, 0.1807, 0.4038]], "relaxed_in": "r²SCAN+U (U = 1 eV on Cr)", "starting_structure": "a calculated one from the Alexandria database"}, "ground_state": {"method": "r²SCAN+U", "program": "dft", "energy_above_hull_meV_per_atom": 26, "magnetic_order": "ferromagnetic", "kind_of_order_is_decided_in_this_method": false}, "notes_on_the_results": {"notes": ["The Born charges, as means over directions and each element's atoms, are 1.38 for Ag, 3.21 for Cr and −1.23 for F. A line's dipole needn't follow from the mean Born charges, since their principal values run from −1.84 to −0.79 for F.", "The remaining notes are on the crystal's structure and ground state.", "The magnetic order is undecided, since the lowest states are too close to rank with confidence.", "The gap depends on the order: in r²SCAN+U and on the same k-points, another state, with opposed spins and no net moment, has a gap that is 0.06 eV wider."]}, "run_times": {"this_property": ["r²SCAN+U finite-difference Γ-point phonons with their ground state (20 atoms, 54 k-points, spin-polarised): 2.7 min on 16 vCPUs (AMD EPYC).", "r²SCAN+U single point with Berry-phase polarisation, 12 runs (20 atoms, 5×5×5 k-mesh, spin-polarised): 11 to 53 s each on 16 vCPUs (AMD EPYC), summing to 7.0 min.", "HSE06 single point (20 atoms, 3×3×3 k-mesh, spin-polarised): 39 s on 16 vCPUs (AMD EPYC).", "HSE06 DFPT permittivity and Born charges with their ground state (20 atoms, 3×3×3 k-mesh, further k-points of its own for the field's response, spin-polarised): 4.7 min on 32 vCPUs (AMD EPYC).", "Together these used 5.2 vCPU-hours."]}}